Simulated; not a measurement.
{"formula": "KFeZrSe3", "space_group": "P2_1/m", "property": "effective masses", "method": {"name": "r²SCAN+rVV10 without spin–orbit coupling or phonons, as the bare bands' conductivity masses, averaged over each edge's carriers at 300 K", "program": "The DFT code and BoltzTraP2 26.3.1", "known_error": "We have no test on magnets or on bands as narrow as its holes', whose masses depend strongly on the functional, and whose real carriers often hop as small polarons."}, "notes": ["A carrier's mass is the harmonic mean over directions.", "The distance to the next band is the least at one k-point, among the states within 0.1 eV of the edge.", "The moments are held in their order, which a real crystal may have lost at 300 K. Another order, even of nearly the same energy, can halve or double a heavy mass.", "Values are capped at 50 mₑ. A heavier mass is only rough, and the interpolation's noise can make it far too light.", "The remaining notes are on the crystal's structure and ground state.", "r²SCAN's large moments can open a gap in a chalcogenide or pnictide of Fe, Co or Ni that is really a metal, as FeSe is, though a real gap may also be over twice as wide.", "r²SCAN+rVV10 can choose the wrong magnetic order, or give one to a crystal that really has none."], "caution": "Some of these results are doubtful; see the notes after them.", "values": {"electron_mass_mₑ": 0.87, "electron_masses_by_direction_mₑ": {"along b": 0.34, "along a": 2.2, "normal to the ab plane": 28}, "electron_density_of_states_mass_mₑ": 1.3, "effective_density_of_conduction_states_at_300_K_per_cm3": 3.6e+19, "distance_to_the_next_conduction_band_of_its_spin_eV": 0.14, "hole_mass_mₑ": 7.4, "hole_masses_by_direction_mₑ": {"along b": 4.8, "along a": 5.4, "normal to the ab plane": "over 50"}, "hole_density_of_states_mass_mₑ": 5.2, "effective_density_of_valence_states_at_300_K_per_cm3": 2.9e+20, "distance_to_the_next_valence_band_of_its_spin_eV": 0.0}, "structure": {"cell": {"a": 8.693, "b": 3.871, "c": 9.543, "beta": 112.06}, "sites": [["K", "2e", 0.2293, 0.25, 0.2502], ["Fe", "2e", 0.0947, 0.25, 0.6136], ["Zr", "2e", 0.6946, 0.25, 0.1609], ["Se", "2e", 0.1046, 0.25, 0.8706], ["Se", "2e", 0.5321, 0.25, 0.8488], ["Se", "2e", 0.7868, 0.25, 0.4691]], "relaxed_in": "r²SCAN+rVV10", "starting_structure": "a calculated one from the Alexandria database"}, "ground_state": {"method": "r²SCAN+rVV10", "program": "dft", "energy_above_hull_meV_per_atom": 0, "magnetic_order": "antiferromagnetic"}, "notes_on_the_results": {"notes": ["Holes: 4.76 mₑ along b, 5.39 along a and 99 normal to the ab plane, with a harmonic mean of 7.40. Their density-of-states mass, with all bands and valleys, is 5.16 mₑ. At the edge's own wavevector, the next band of its spin lies 0.06 eV lower. Among the states within 0.1 eV of the edge, that vertical distance falls to zero.", "HSE06 puts a band edge in another valley, so the masses may differ from these.", "The gap of these bands, 0.25 eV, is well under HSE06's, 0.87, but HSE06 can overstate the gaps of such compounds, so either may be the nearer.", "The real crystal may be a metal, without these band edges.", "The magnetic cell is twice as large as the crystal's primitive cell. That folds the bands, so the next band can be the same one, brought from another wavevector."]}, "run_times": {"this_property": ["r²SCAN+rVV10 single point with band energies, 6 runs (24 atoms, 80 k-points, spin-polarised): from 64 s (bands at 110 k-points) to 3.2 min (bands at 320 k-points) on 16 vCPUs, summing to 12 min.", "BoltzTraP2, band interpolation and Boltzmann transport (24 atoms, 14 bands, 567 irreducible k-points): 16 s on 4 vCPUs (AMD EPYC).", "Together these used 3.2 vCPU-hours."]}}